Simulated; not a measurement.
{"formula": "Ca2HfZrO6", "space_group": "P2_1/c", "property": "band gap under pressure", "method": {"name": "r²SCAN, from cells of slightly less and more volume with the shape and atoms relaxed, at 0 K", "program": "dft", "known_error": "In our tests of r²SCAN on nine mostly stiff crystals without moments, the gap's dE/d ln V was on average 1.0 eV from the measured one and its dE/dP 7 meV per GPa, though a soft crystal's error per GPa can be many times that."}, "notes": ["The slopes leave out spin–orbit coupling, which can change them.", "The remaining notes are on the crystal's structure and ground state.", "The gap in r²SCAN is typically 20 to 30% too narrow, by our tests."], "values": {"gap_slope_with_pressure_meV_per_GPa": 12.2, "gap_slope_with_log_volume_eV": -2.03, "least_direct_gap_slope_with_log_volume_eV": -2.03, "hydrostatic_bulk_modulus_GPa": 166}, "structure": {"cell": {"a": 5.567, "b": 5.753, "c": 9.737, "beta": 124.85}, "sites": [["Ca", "4e", 0.2367, 0.051, 0.7501], ["Hf", "2a", 0, 0, 0], ["Zr", "2d", 0.5, 0, 0.5], ["O", "4e", 0.1407, 0.2016, 0.4436], ["O", "4e", 0.2449, 0.6998, 0.444], ["O", "4e", 0.3549, 0.0401, 0.2489]], "relaxed_in": "r²SCAN", "starting_structure": "a calculated one from the Alexandria database"}, "ground_state": {"method": "r²SCAN", "program": "dft", "energy_above_hull_meV_per_atom": 0, "band_gap_eV": 4.77, "band_gap_with_spin_orbit_eV": 4.74, "magnetic_order": "none"}, "notes_on_the_results": {"notes": ["With 2% less and more volume (steps of 0.02 in ln V), and the shape and atoms relaxed, the pressure changes by +3.46 and −3.19 GPa, which is a bulk modulus of 166 GPa. Each 1% of volume changes a by 0.36%, b by 0.28% and c by 0.36%, and the angles too.", "The r²SCAN gap changes by +40 meV when squeezed and by −41 meV when stretched, so dE/d ln V is −2.03 eV and dE/dP is 12.2 meV per GPa.", "The gap stays direct, so the least direct gap has nearly the same slope."]}, "run_times": {"this_property": ["r²SCAN relaxation in a fixed cell, 7 runs (20 atoms, 150 k-points): from 12 s (1 step) to 23 s (4 steps) on 16 vCPUs (AMD EPYC), summing to 2.2 min.", "r²SCAN single point with band energies, 3 runs (20 atoms, 36 k-points, bands at 58 k-points): 12 to 14 s each on 16 vCPUs (AMD EPYC), summing to 38 s.", "Together these used 45 vCPU-minutes."]}}